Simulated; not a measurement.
{"film": "amorphous AlN", "guest": "Sr", "charge": "+2", "method": "Plane-wave PAW DFT in our DFT code, at Γ, in fixed periodic cells with one added atom of the guest. Many starts were proposed by a learned potential, and r²SCAN found every structure here, with a cutoff of 330 eV, coarse grids and a held total spin. Energies are single points at those structures, with a free spin and the program's search for lower electronic states, in r²SCAN, r²SCAN+rVV10 and PBEsol at 570 eV, and in HSE06 and DD-PBE0 at 510 eV. (The cutoffs are smooth, and the program's warnings quote their upper ends, 10% higher.) Another method may prefer another site, spin or path than r²SCAN's. DD-PBE0 is PBE0 with 1/ε∞ of exact exchange, here 0.23. A full shell with a wide gap was tested for a magnetic state only in r²SCAN. There is no spin–orbit coupling, and no thermal or zero-point term. A cell's highest filled and lowest empty Kohn–Sham levels are given where they lie at the guest, shifted for its images, which can put them outside the gap.", "cells": "The film is modelled by 6 periodic cells, with no surface, which were chosen from 12 for a low energy and a wide gap. First the learned potential PET-MAD-S 1.6 quenched them from the melt at a median rate of about 100 K/ps, with springs to keep hot anions from pairing. r²SCAN, in an earlier build of our DFT code, then aged each by keeping whichever of over 100 local disturbances lowered it, and r²SCAN+rVV10 relaxed it to zero stress. This record uses 3 of them.", "check_against_measurements": "This film and charge haven't been checked. In the method's main check, which it missed, singly charged ions' barriers in SiO₂ and As₂Se₃ were about a quarter too low. Six looser comparisons were from 56% too low to 31% too high, and four disputed or doubtful measurements were missed by factors of 2 to 9.", "known_errors": "Cells' barriers scatter by a median 21% of their mean. A missed chain leaves a barrier too high, and a missed site too low. Searched twice as hard from another seed, 11 barriers under 2.8 eV moved by a mean of 7% (37% at worst). Higher ones are usually too high: 11 moved by a mean of 12% (39% at worst), mostly downwards. The RPA, at r²SCAN's structures, differed from 113 full shells' barriers by a mean of 4%, and VASP's r²SCAN from 14 barriers by 1%. In cells four times as large, 9 barriers at charge +1 moved by a mean of 1.4%, and 3 other saddles weren't found again. Real films have rarer and deeper traps, and other defects, than a few small cells do.", "film_alone": {"atoms_in_a_cell": {"Al": 54, "N": 54}, "density_g_per_cm3": 3.11, "r²SCAN_permittivity_at_Γ_as_a_median_of_three_cells": {"static": 9.71, "optical": 4.26}, "gap_at_Γ_eV": {"r²SCAN": 2.81, "r²SCAN+rVV10": 2.77, "PBEsol": 2.27, "HSE06": 3.54, "DD-PBE0": 4.12}}, "definitions": "A cell's barrier is the highest top on the lowest chain of hops found that takes the guest from its lowest site to a site at least 10 Å away, and counts from the lowest site. The search, in r²SCAN, pulled the guest from the low sites in many directions, ran elastic bands between some of them, converged the saddles that mattered, and relaxed to both sides of each. The other methods were run only at the first site and r²SCAN's one or two highest tops, so they can miss their own highest. It's that atom's own barrier, with no field and no other defect. The charge is the whole cell's, and the barrier has no correction for its images. The film's strain energy is that of its atoms as they stand, with the guest taken away, over the untouched film. Its lasting change compares the last site with the first, each emptied and relaxed. Two of the film's atoms count as bonded up to 0.33 Å over their covalent radii's sum, unless both are Si, Ge, B or P and they share two or more N, O or C neighbours. A bond is listed as broken or made only if their distance also changes by over 0.5 Å, and a metal's contacts with metals, Si or Ge aren't listed.", "this_charge's_mean_energy_over_the_stablest_at_mid-gap_eV": {"r²SCAN": 0.0, "HSE06": 0.0}, "mean_barrier_eV": {"r²SCAN": 4.39, "r²SCAN+rVV10": 4.45, "PBEsol": 4.3, "HSE06": 4.25, "DD-PBE0": 4.28}, "methods_spread_percent_of_r²SCAN's": 5, "methods_agree_on_the_cells'_order": true, "rates": {"about": "log₁₀ of the rate a second of such a move, from each method's mean barrier, with an assumed prefactor of 10¹³ a second, no field, and the film and the charge unchanged. An error of 0.2 eV is 1.5 powers of ten at 400 °C.", "100 °C": {"r²SCAN": -46.3, "r²SCAN+rVV10": -47.1, "PBEsol": -45.1, "HSE06": -44.4, "DD-PBE0": -44.8, "r²SCAN's_slowest_and_fastest_cells": [-52.3, -39.1]}, "400 °C": {"r²SCAN": -19.9, "r²SCAN+rVV10": -20.3, "PBEsol": -19.2, "HSE06": -18.8, "DD-PBE0": -19.0, "r²SCAN's_slowest_and_fastest_cells": [-23.2, -15.9]}}, "by_cell": {"cell 1": {"search": "5 paths that a learned potential proposed, 276 pulls and 10 bands met 85 sites and 30 converged saddles, in 8,463 force calls, of which the last 4,660 gained little or nothing.", "barrier_eV": {"r²SCAN": 3.86, "r²SCAN+rVV10": 3.88, "PBEsol": 3.58, "HSE06": 3.75, "DD-PBE0": 3.76}, "r²SCAN": {"lowest_site": {"film's_bonds_changed": {"broken": {"Al–N": 5}, "made": {"Al–N": 3}}, "neighbours_Å": "N 2.50, N 2.61, N 2.61, N 2.63, N 2.64, N 2.78, Al 2.79, N 2.89, N 3.06", "guest's_Bader_charge_e": 1.45, "cell's_moment_μB": 0, "film's_strain_energy_eV": 2.91, "atoms_within_3.6_Å_of_the_guest_xyz": "N 1.68 -1.68 -0.78; N 1.07 2.37 -0.21; N -1.04 -1.56 1.82; N 0.34 0.42 -2.57; N -1.79 -1.58 -1.12; N -0.58 1.44 2.30; Al -1.90 0.04 2.05; N 2.28 0.15 1.77; Al -1.22 -2.61 0.37; Al -0.17 2.83 1.12; Al 0.47 2.27 -1.99; Al 2.67 1.41 0.43; N -2.93 0.65 0.60; Al 2.19 -0.48 -2.10; Al -0.98 -0.96 -2.75; Al 2.38 -1.69 0.96; Al 1.04 0.94 3.08; Al -3.38 -0.84 -0.47"}, "highest_top": {"distance_from_the_lowest_site_Å": 4.5, "film's_bonds_changed_since_then": {"broken": {"Al–N": 6}, "made": {"Al–N": 7}}, "neighbours_Å": "N 2.32, N 2.39, N 2.54, N 2.58, Al 2.74, Al 2.74, Al 2.79, N 2.82, N 2.88, Al 2.89", "guest's_Bader_charge_e": 1.39, "cell's_moment_μB": 0, "film's_strain_energy_eV": 5.25, "atoms_within_3.6_Å_of_the_guest_xyz": "N -2.17 0.76 0.34; N 1.40 1.19 1.54; N 0.15 -2.01 -1.55; N 1.80 1.19 -1.42; Al 1.89 -0.64 1.88; Al 1.40 2.36 -0.02; Al -1.70 -1.82 -1.26; N 0.58 -2.25 1.59; N 2.60 -1.22 0.24; Al 1.34 -2.56 -0.12; Al -0.10 -0.67 -2.95; N -1.88 -0.45 -2.43; Al -1.85 2.54 0.43; Al -0.07 1.60 2.75; Al -2.77 0.82 -1.40; N -0.21 3.24 -0.21; Al -2.62 0.04 1.96; Al 3.19 0.14 -0.78; N -1.01 0.00 3.20; N -2.32 -2.50 0.23; Al -1.15 -2.90 1.80"}, "hops": [{"top_eV": 2.01, "neighbours_at_the_top_Å": "N 2.45, N 2.52, N 2.56, N 2.63, N 2.69, Al 2.71, N 2.75, Al 2.76, Al 2.81, N 2.84", "next_site_eV": 1.56, "neighbours_there_Å": "N 2.43, N 2.52, N 2.58, N 2.62, N 2.68, Al 2.73, Al 2.77, N 2.77, N 2.81, Al 2.82", "guest_moves_Å": 0.7, "film's_largest_move_Å": 1.2, "lesser_sites_passed": 1}, {"top_eV": 2.22, "neighbours_at_the_top_Å": "N 2.31, N 2.42, N 2.60, Al 2.71, N 2.75, N 2.83, Al 2.99", "next_site_eV": 1.58, "neighbours_there_Å": "N 2.33, N 2.54, Al 2.70, N 2.77, N 2.81, N 2.87, N 2.87, Al 2.89, Al 2.94, N 2.99, N 3.02, N 3.26, Al 3.65", "guest_moves_Å": 3.5, "film's_largest_move_Å": 1.5, "lesser_sites_passed": 1}, {"top_eV": 3.86, "neighbours_at_the_top_Å": "N 2.32, N 2.39, N 2.54, N 2.58, Al 2.74, Al 2.74, Al 2.79, N 2.82, N 2.88, Al 2.89", "next_site_eV": 2.79, "neighbours_there_Å": "N 2.34, N 2.35, N 2.45, N 2.52, N 2.60, Al 2.70, Al 2.77, Al 2.78, Al 2.78, N 2.79, N 3.23", "guest_moves_Å": 2.8, "film's_largest_move_Å": 1.5, "lesser_sites_passed": 3}, {"top_eV": 3.2, "neighbours_at_the_top_Å": "N 2.33, N 2.37, N 2.43, N 2.48, N 2.64, Al 2.75, Al 2.79, Al 2.83, N 2.88", "next_site_eV": 1.87, "neighbours_there_Å": "N 2.32, N 2.53, N 2.56, N 2.58, Al 2.58, Al 2.70, N 2.76, N 2.91, N 2.93, N 3.08", "guest_moves_Å": 2.2, "film's_largest_move_Å": 1.3, "lesser_sites_passed": 2}, {"top_eV": 2.95, "neighbours_at_the_top_Å": "N 2.40, N 2.61, N 2.65, N 2.73, Al 2.75, Al 2.86, Al 2.88, N 2.88, N 2.96, N 2.97", "next_site_eV": 2.62, "neighbours_there_Å": "N 2.43, N 2.58, N 2.61, N 2.75, Al 2.79, Al 2.86, Al 2.87, N 2.89, Al 2.93, N 2.94, N 3.03", "guest_moves_Å": 0.6, "film's_largest_move_Å": 1.4, "lesser_sites_passed": 1}, {"top_eV": 3.73, "neighbours_at_the_top_Å": "N 2.28, N 2.36, N 2.54, Al 2.68, N 2.70, N 2.71, Al 2.77, N 2.94, N 2.94, N 3.06", "next_site_eV": 0.96, "neighbours_there_Å": "N 2.44, N 2.46, N 2.53, N 2.58, N 2.58, N 2.66, Al 2.81, Al 2.87", "guest_moves_Å": 4.5, "film's_largest_move_Å": 1.8, "lesser_sites_passed": 1}], "film's_bonds_changed_at_the_end": {"broken": {"Al–N": 5}, "made": {"Al–N": 8}}, "lasting_change_in_the_film_eV": 2.4}}, "cell 2": {"search": "10 paths that a learned potential proposed, 322 pulls and 13 bands met 100 sites and 43 converged saddles, in 10,364 force calls, of which the last 4,866 gained little or nothing.", "barrier_eV": {"r²SCAN": 4.84, "r²SCAN+rVV10": 4.95, "PBEsol": 4.88, "HSE06": 4.6, "DD-PBE0": 4.64}, "r²SCAN": {"lowest_site": {"film's_bonds_changed": {"broken": {"Al–N": 8}, "made": {"Al–N": 7}}, "neighbours_Å": "N 2.49, N 2.63, N 2.79, N 2.83, N 2.83, N 2.84, N 2.89, Al 2.89, Al 3.00, N 3.24", "guest's_Bader_charge_e": 1.48, "cell's_moment_μB": 0, "film's_strain_energy_eV": 1.82, "atoms_within_3.6_Å_of_the_guest_xyz": "N 0.98 -2.11 0.89; N -0.54 0.90 -2.41; N 1.63 -1.15 -1.94; N -2.40 1.12 0.99; N 0.11 2.01 1.98; N -2.10 -1.87 0.38; N 2.86 0.15 0.39; Al -0.71 -2.73 -0.62; Al 2.04 1.31 1.77; Al 0.18 -0.86 -2.95; Al 0.43 2.46 -1.89; Al -1.26 2.78 0.86; Al 0.89 -1.40 2.73; Al 2.80 0.21 -1.53; Al -3.18 -0.35 -0.03; Al -1.35 0.99 2.74; N -0.88 -0.79 3.01; N -1.11 -2.12 -2.42; Al 2.93 -1.67 0.76; N 2.22 2.07 -1.69; Al -2.31 1.64 -2.13"}, "highest_top": {"distance_from_the_lowest_site_Å": 3.7, "film's_bonds_changed_since_then": {"broken": {"Al–N": 2}, "made": {"Al–N": 4}}, "neighbours_Å": "N 2.34, N 2.34, N 2.41, N 2.42, Al 2.67, N 2.86, N 3.02, Al 3.14, N 3.23", "guest's_Bader_charge_e": 1.39, "cell's_moment_μB": 0, "highest_filled_level": {"over_the_film's_valence_edge_eV": -0.69, "share_on_the_guest": 0.01}, "film's_strain_energy_eV": 6.68, "atoms_within_3.6_Å_of_the_guest_xyz": "N -1.05 -1.73 -1.18; N -0.30 1.20 1.99; N 0.31 2.09 -1.17; N 2.33 0.55 0.36; Al 1.74 1.10 -1.71; Al -0.26 -0.44 2.73; Al 1.53 1.60 1.77; N 1.78 -0.69 -2.13; Al -1.66 -2.44 0.32; N -1.11 -1.97 2.00; Al 0.19 -1.74 -2.53; Al -3.11 0.48 -0.04; Al 2.71 -1.14 1.16; N 1.44 -1.30 2.54; N -2.57 1.03 -1.66; Al -2.20 -0.74 -2.30; Al -1.19 2.32 -2.04"}, "hops": [{"top_eV": 4.84, "neighbours_at_the_top_Å": "N 2.34, N 2.34, N 2.41, N 2.42, Al 2.67, N 2.86, N 3.02, Al 3.14, N 3.23", "next_site_eV": 3.04, "neighbours_there_Å": "N 2.26, N 2.35, N 2.52, N 2.53, Al 2.60, N 2.64, N 2.72, Al 2.81, Al 2.85, N 2.90", "guest_moves_Å": 4.8, "film's_largest_move_Å": 1.2}, {"top_eV": 3.72, "neighbours_at_the_top_Å": "N 2.28, N 2.36, N 2.45, Al 2.56, N 2.68, N 2.69, N 2.70, Al 3.35", "next_site_eV": 2.71, "neighbours_there_Å": "N 2.34, N 2.49, Al 2.69, N 2.70, Al 2.71, N 2.72, N 2.83, N 2.85, Al 2.87, N 3.04", "guest_moves_Å": 1.8, "film's_largest_move_Å": 1.2}, {"top_eV": 3.82, "neighbours_at_the_top_Å": "N 2.33, N 2.49, Al 2.68, N 2.71, Al 2.72, N 2.73, N 2.81, N 2.82, Al 2.89, N 3.02", "next_site_eV": 3.13, "neighbours_there_Å": "N 2.35, N 2.50, Al 2.66, N 2.67, Al 2.71, N 2.75, N 2.81, N 2.88, Al 2.91, N 2.98", "guest_moves_Å": 0.1, "film's_largest_move_Å": 1.5, "lesser_sites_passed": 1}, {"top_eV": 3.77, "neighbours_at_the_top_Å": "N 2.41, N 2.50, N 2.56, N 2.63, Al 2.74, N 2.91, N 2.92, N 3.05", "next_site_eV": 2.52, "neighbours_there_Å": "N 2.40, N 2.50, N 2.50, N 2.53, Al 2.76, Al 2.78, Al 2.79, N 3.03, N 3.04, N 3.16", "guest_moves_Å": 1.3, "film's_largest_move_Å": 1.4, "lesser_sites_passed": 1}, {"top_eV": 4.24, "neighbours_at_the_top_Å": "N 2.26, N 2.27, N 2.54, Al 2.57, N 2.76, Al 2.77, N 2.83, Al 2.95, N 3.19", "next_site_eV": 0.92, "neighbours_there_Å": "N 2.52, N 2.59, N 2.62, Al 2.76, Al 2.84, Al 2.85, N 2.95, N 2.97, N 2.98, N 3.11, N 3.21, Al 3.26", "guest_moves_Å": 4.3, "film's_largest_move_Å": 1.5, "lesser_sites_passed": 1}, {"top_eV": 4.78, "neighbours_at_the_top_Å": "N 2.26, N 2.29, N 2.42, Al 2.79, N 3.02, N 3.06", "next_site_eV": 3.19, "neighbours_there_Å": "N 2.32, N 2.36, N 2.37, N 2.45, Al 2.70, N 2.78, N 2.85, N 3.17", "guest_moves_Å": 4.5, "film's_largest_move_Å": 2.4, "lesser_sites_passed": 2}], "film's_bonds_changed_at_the_end": {"broken": {"Al–N": 13}, "made": {"Al–N": 14}}, "lasting_change_in_the_film_eV": 0.93}}, "cell 3": {"search": "12 paths that a learned potential proposed, 507 pulls and 19 bands met 163 sites and 65 converged saddles, in 17,924 force calls, of which the last 4,849 gained little or nothing.", "barrier_eV": {"r²SCAN": 4.47, "r²SCAN+rVV10": 4.54, "PBEsol": 4.45, "HSE06": 4.4, "DD-PBE0": 4.43}, "r²SCAN": {"lowest_site": {"film's_bonds_changed": {"broken": {"Al–N": 11}, "made": {"Al–N": 11}}, "neighbours_Å": "N 2.66, N 2.69, N 2.69, N 2.82, N 2.91, Al 3.00, N 3.00, N 3.03, Al 3.10", "guest's_Bader_charge_e": 1.54, "cell's_moment_μB": 0, "film's_strain_energy_eV": 3.7, "atoms_within_3.6_Å_of_the_guest_xyz": "N 0.09 2.13 1.59; N -0.41 -0.47 -2.62; N -2.49 0.41 0.95; N -0.12 -2.15 1.83; N 2.54 -1.39 0.33; Al 1.72 -1.53 1.91; N 1.47 0.19 2.61; N -0.55 2.60 -1.45; Al 2.02 1.69 1.64; Al -1.78 -2.41 0.81; Al -0.16 1.38 -2.78; Al -0.21 0.96 3.10; Al 0.63 -2.09 -2.49; Al -0.23 3.34 0.28; Al -2.25 -0.95 -2.39; N 0.72 -3.19 -1.06; N -2.25 -2.35 -1.16"}, "highest_top": {"distance_from_the_lowest_site_Å": 4.2, "film's_bonds_changed_since_then": {"broken": {"Al–N": 14}, "made": {"Al–N": 12}}, "neighbours_Å": "N 2.35, N 2.40, N 2.51, N 2.67, N 2.75, Al 2.76, N 2.77, Al 2.84", "guest's_Bader_charge_e": 1.41, "cell's_moment_μB": 0, "film's_strain_energy_eV": 5.95, "atoms_within_3.6_Å_of_the_guest_xyz": "N 1.67 1.10 -1.24; N 0.65 -1.39 1.85; N -1.83 1.61 0.58; N 1.15 1.75 1.65; N 0.64 -2.46 -1.05; Al -0.54 -1.73 -2.08; N -1.78 -0.55 -2.05; Al -2.41 0.93 -1.18; Al 1.85 0.06 2.18; Al -1.04 -1.04 2.65; Al -0.77 2.01 2.16; Al 1.71 2.56 0.00; Al 0.79 -2.91 0.80; Al 3.04 -0.04 -0.82; N 3.20 -0.50 1.00; Al -1.49 3.21 -0.46; Al 1.33 1.45 -3.00"}, "hops": [{"top_eV": 1.16, "neighbours_at_the_top_Å": "N 2.42, N 2.65, N 2.68, N 2.80, Al 2.92, N 2.93, Al 2.94, Al 2.95, N 3.09, N 3.14", "next_site_eV": 0.66, "neighbours_there_Å": "N 2.45, N 2.47, N 2.68, N 2.69, Al 2.95, N 2.98, Al 2.98, N 3.14, N 3.25", "guest_moves_Å": 0.9, "film's_largest_move_Å": 1.5, "lesser_sites_passed": 1}, {"top_eV": 2.63, "neighbours_at_the_top_Å": "N 2.46, N 2.48, N 2.49, N 2.72, N 2.73, Al 2.80, Al 2.88, N 2.88, Al 2.92, N 2.92, N 3.01, N 3.21", "next_site_eV": 1.74, "neighbours_there_Å": "N 2.42, N 2.53, N 2.55, N 2.63, N 2.76, Al 2.83, Al 2.85, N 2.90, N 2.94, Al 3.00, N 3.03, N 3.22", "guest_moves_Å": 1.9, "film's_largest_move_Å": 1.5, "lesser_sites_passed": 2}, {"top_eV": 4.1, "neighbours_at_the_top_Å": "N 2.28, N 2.46, N 2.53, N 2.63, N 2.64, N 2.70, Al 2.72, Al 2.79, Al 2.86, Al 2.92, N 2.95", "next_site_eV": 3.21, "neighbours_there_Å": "N 2.37, N 2.39, N 2.47, N 2.62, Al 2.66, N 2.69, N 2.75, Al 2.80", "guest_moves_Å": 1.9, "film's_largest_move_Å": 1.7, "lesser_sites_passed": 3}, {"top_eV": 4.47, "neighbours_at_the_top_Å": "N 2.35, N 2.40, N 2.51, N 2.67, N 2.75, Al 2.76, N 2.77, Al 2.84", "next_site_eV": 3.75, "neighbours_there_Å": "N 2.33, N 2.46, N 2.60, N 2.62, N 2.63, Al 2.81, N 2.87, Al 2.88", "guest_moves_Å": 0.4, "film's_largest_move_Å": 1.9}, {"top_eV": 4.26, "neighbours_at_the_top_Å": "N 2.32, N 2.37, N 2.54, N 2.62, N 2.63, Al 2.76, N 2.94", "next_site_eV": 0.26, "neighbours_there_Å": "N 2.40, N 2.42, N 2.60, Al 2.74, N 2.79, N 2.87, N 2.88, N 2.97, Al 3.03", "guest_moves_Å": 3.6, "film's_largest_move_Å": 2.3, "lesser_sites_passed": 3}, {"top_eV": 4.14, "neighbours_at_the_top_Å": "N 2.23, N 2.44, Al 2.47, N 2.59, N 2.76, Al 2.90, N 3.06, N 3.23", "next_site_eV": 3.4, "neighbours_there_Å": "N 2.25, N 2.54, N 2.56, N 2.60, N 2.67, N 2.70, Al 2.71, N 2.73, Al 2.74, Al 2.78, Al 2.78", "guest_moves_Å": 4.0, "film's_largest_move_Å": 1.7, "lesser_sites_passed": 4}], "film's_bonds_changed_at_the_end": {"broken": {"Al–N": 14}, "made": {"Al–N": 14}}, "lasting_change_in_the_film_eV": -0.88}}}, "doubts": ["Some of these results are doubtful; see the notes after them."], "notes_on_the_results": {"doubts": ["In cell 1 the guest leaves the film damaged, so a lower way probably exists, which may be a collective one.", "In the single step over the highest top in cell 3, one of the film's atoms moves 1.9 Å, and the guest only 0.4 Å. That may be what frees the guest, or a lower chain may avoid it."]}, "run_times": ["further relaxations at one charge, in r²SCAN at the searches' cutoff, in our DFT code, 3 runs (109 atoms): 568 to 1,083 s each on 8 vCPUs (AMD EPYC, Intel Xeon).", "a stretch of the search for hops, in r²SCAN at the searches' cutoff, in our DFT code, 7 runs (109 atoms): 2,162 to 7,307 s each on 16 vCPUs (AMD EPYC, AMD EPYC 9755, Intel Xeon).", "searches for saddles and their ends with a learned potential, and not DFT, 6 runs (109 atoms): 479 to 630 s each on one shared H100.", "saddles from proposed paths, in r²SCAN at the searches' cutoff, in our DFT code, 3 runs (109 atoms): 3,119 to 9,313 s each on 8 vCPUs (Intel Xeon).", "single points in r²SCAN, with the search for lower states, in our DFT code, 12 runs (108 to 109 atoms): 80 to 1,059 s each on 8 vCPUs (AMD EPYC, AMD EPYC 9755, Intel Xeon).", "single points in r²SCAN, then r²SCAN+rVV10, then PBEsol, with the search for lower states, in our DFT code, 8 runs (109 atoms): 54 to 188 s each on 8 vCPUs (AMD EPYC 9755, Intel Xeon).", "single points in HSE06, then DD-PBE0, with the search for lower states, in our DFT code, 8 runs (109 atoms): 12 to 16 s each on one H100.", "relaxations of the film with the guest taken out, in r²SCAN at the searches' cutoff, in our DFT code, 3 runs (108 atoms): 250 to 396 s each on 4 vCPUs (AMD EPYC 9755, Intel Xeon).", "bands that could complete a lower chain, in r²SCAN at the searches' cutoff, in our DFT code (109 atoms): 33 s on one H100."]}